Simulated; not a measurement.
{"guest": "Pd", "face": "Ti(0001)", "about": "Pd in place of Ti, from the face inwards. That bears on whether it gathers at the face of a growing film of Ti, or is buried in it.", "method": "Plane-wave PAW DFT in VASP 6.6.1, with its usual datasets at 450 eV. rev-vdW-DF2 made the structures, from the proposals of the learned potential PET-MAD. RPBE, BEEF-vdW and r²SCAN+rVV10 are single points on those, with all lengths scaled to each one's own lattice. The face is an ideal one, in a small cell with no other defect, and energies are electronic unless they say otherwise. The slab is Ti42, 11.5 Å thick with its lowest 14 atoms held, in a cell of 0.51 nm² by 25 Å. Its k-mesh is 3×3 for structures and 5×5 for energies, which are extrapolated from a Gaussian smearing of 0.2 eV, and have a dipole correction. The slab's runs have no spin, and each state was tested for a magnet from one start in rev-vdW-DF2. Against rev-vdW-DF2's, lengths are +1.8% in RPBE, +0.7% in BEEF-vdW, +0.6% in r²SCAN+rVV10. The guest is counted from solid Pd, and the atom that it replaces from solid Ti.", "search": "One Ti atom was replaced in each of 3 of its planes. At each site, PET-MAD relaxed 32 starts up to 1.5 Å off the site, and DFT the lowest one or two that stayed within 2.4 Å of it and left the other atoms on theirs. Any structure in which whole planes of the film had slid was set aside, even if lower, since these values are for the unfaulted film. The guest may be lower between the atoms, on top of the face, or where a neighbour has filled the site, none of which is sought here, and nor is any barrier.", "known_errors": ["Our check against measurements, mostly quoted ones, had only lone atoms in pure metals, with no halogen and only two on a lattice site. It added the interstitials' zero-point energies. For the deepest H's energy against the enthalpy of solution in the bulk, in 14 cases (H), rev-vdW-DF2 was off by a mean 0.11 eV (24% of their mean size), and by 21% in the changes between them, which met our mark. The first figure is 42% in RPBE, 52% in BEEF-vdW and 23% in r²SCAN+rVV10. For the face's state against the deepest, beside the enthalpy of segregation, in 15 cases (C, S, Si and H), rev-vdW-DF2 was off by a mean 0.29 eV (23% of their mean size), and by 56% in the changes between them, which missed our mark. The first figure is 25% in RPBE, 25% in BEEF-vdW and 30% in r²SCAN+rVV10. Those on a lattice site were off by 0.70 eV (50%) and 0.75 eV (79%), against measurements that we had marked beforehand as weak.", "In random samples, the differences between a case's states and tops moved by a mean 0.01 eV (1% of their mean size) and at most 0.10 eV, in 174 cases, with two more k-points each way in rev-vdW-DF2. Lone atoms' formation energies then moved by a mean 0.01 eV (1% of their mean size) and at most 0.14 eV, in 171 cases. The Bader charges' grid wasn't tested.", "Our DFT code, a second code with its own datasets, differed on the energies between states and tops by a mean 0.02 eV (1% of their mean size) and at most 0.14 eV, in 122 cases, and in r²SCAN+rVV10 by a mean 0.02 eV (1% of their mean size) and at most 0.15 eV, in 122 cases. It didn't repeat the formation energies.", "On lattice sites, a larger slab moved those differences in rev-vdW-DF2 by a mean 0.11 eV (13% of their mean size) and at most 0.53 eV, in 18 cases, and the formation energies by a mean 0.09 eV (5% of their mean size) and at most 0.59 eV, in 20 cases.", "Between the atoms, a larger slab moved those differences in rev-vdW-DF2 by a mean 0.08 eV (4% of their mean size) and at most 0.37 eV, in 9 cases, and the formation energies by a mean 0.05 eV (4% of their mean size) and at most 0.20 eV, in 9 cases.", "With three times the starts, on the same potential, 1 of 119 states and 1 of 15 tops were new or over 0.05 eV lower."], "sites": [{"site_under_the_outermost_atoms_Å": 0.0, "the_guest_lies": "in the site", "formation_energy_eV": {"rev-vdW-DF2": -1.4, "RPBE": -1.47, "BEEF-vdW": -1.45, "r²SCAN+rVV10": -1.48, "range": "0.08 eV, 6% of their mean size", "signs": "agree"}, "energy_over_that_at_4.5_Å_eV": {"rev-vdW-DF2": -0.4, "RPBE": -0.56, "BEEF-vdW": -0.6, "r²SCAN+rVV10": -0.58, "range": "0.20 eV, 37% of their mean size", "signs": "agree"}, "in_rev-vdW-DF2": {"move_off_the_site_Å": 0.05, "height_over_the_clean_face's_outermost_atoms_Å": -0.04, "nearest_neighbours_Å": {"Ti": [2.72, 2.73, 2.73, 2.93, 2.94, 2.94, 2.94, 2.95, 2.95]}, "bader_charge_e": -1.58, "largest_move_of_a_film_atom_Å": 0.1, "it_and_its_neighbours_Å": "Pd 0.00 0.00 -0.04; Ti -1.10 -1.27 -2.18; Ti -0.54 1.61 -2.18; Ti 1.67 -0.31 -2.18; Ti -2.78 -0.94 -0.01; Ti -2.23 1.92 0.00; Ti 2.22 -1.93 -0.01; Ti -0.53 -2.89 0.00; Ti 0.58 2.89 -0.01; Ti 2.78 0.98 0.00"}}, {"site_under_the_outermost_atoms_Å": 2.2, "the_guest_lies": "in the site", "formation_energy_eV": {"rev-vdW-DF2": -0.65, "RPBE": -0.56, "BEEF-vdW": -0.5, "r²SCAN+rVV10": -0.58, "range": "0.15 eV, 26% of their mean size", "signs": "agree"}, "energy_over_that_at_4.5_Å_eV": {"rev-vdW-DF2": 0.35, "RPBE": 0.35, "BEEF-vdW": 0.36, "r²SCAN+rVV10": 0.31, "range": "0.05 eV, 15% of their mean size", "signs": "agree"}, "in_rev-vdW-DF2": {"move_off_the_site_Å": 0.24, "height_over_the_clean_face's_outermost_atoms_Å": -2.38, "nearest_neighbours_Å": {"Ti": [2.66, 2.69, 2.71, 2.73, 2.76, 2.78, 2.79, 2.97, 2.97, 2.99, 3.05, 3.1]}, "bader_charge_e": -1.84, "largest_move_of_a_film_atom_Å": 0.32, "it_and_its_neighbours_Å": "Pd 0.00 0.00 -2.38; Ti -1.56 0.23 -0.24; Ti 1.08 1.10 -0.18; Ti 0.48 -1.55 -4.55; Ti 0.99 1.35 -4.53; Ti -1.70 0.39 -4.52; Ti 2.11 -1.78 -2.06; Ti -0.67 -2.70 -2.13; Ti 0.47 2.92 -2.16; Ti 2.80 1.00 -2.21; Ti -2.18 2.04 -2.20; Ti -2.89 -0.96 -2.22; Ti 0.49 -1.58 0.25"}}, {"site_under_the_outermost_atoms_Å": 4.5, "the_guest_lies": "in the site", "formation_energy_eV": {"rev-vdW-DF2": -1.0, "RPBE": -0.91, "BEEF-vdW": -0.85, "r²SCAN+rVV10": -0.89, "range": "0.15 eV, 16% of their mean size", "signs": "agree"}, "in_rev-vdW-DF2": {"move_off_the_site_Å": 0.02, "height_over_the_clean_face's_outermost_atoms_Å": -4.51, "nearest_neighbours_Å": {"Ti": [2.82, 2.82, 2.83, 2.84, 2.84, 2.84, 2.91, 2.91, 2.91, 2.96, 2.96, 2.96]}, "bader_charge_e": -1.83, "largest_move_of_a_film_atom_Å": 0.09, "it_and_its_neighbours_Å": "Pd 0.00 0.00 -4.51; Ti -0.53 1.59 -2.23; Ti 1.64 -0.34 -2.23; Ti -1.11 -1.25 -2.23; Ti -1.10 -1.23 -6.82; Ti -0.52 1.57 -6.82; Ti 1.62 -0.33 -6.82; Ti -0.48 -2.87 -4.55; Ti 2.72 1.02 -4.55; Ti -2.24 1.85 -4.55; Ti -2.82 -0.90 -4.55; Ti 2.19 -1.99 -4.55; Ti 0.63 2.89 -4.55"}}], "doubts": ["Some of these results are doubtful; see the notes after them."], "notes_on_the_results": {"doubts": ["The clean slab is 0.02 eV lower with spin in rev-vdW-DF2, with a moment of 5.1 μB. Every method's energy includes that gain, and the structure wasn't relaxed with it."]}, "run_times": ["rev-vdW-DF2 single points on a crystal at several volumes in VASP, 2 runs (1 to 2 atoms): 374 to 539 s each on 16 vCPUs (AMD EPYC).", "RPBE single points on a crystal at several volumes in VASP, 2 runs (1 to 2 atoms): 25 to 63 s each on 16 vCPUs (AMD EPYC).", "BEEF-vdW single points on a crystal at several volumes in VASP, 2 runs (1 to 2 atoms): 225 to 542 s each on 16 vCPUs (AMD EPYC, Intel Xeon).", "r²SCAN+rVV10 single points on a crystal at several volumes in VASP, 2 runs (1 to 2 atoms): 84 to 160 s each on 16 vCPUs (AMD EPYC).", "a search with the learned potential PET-MAD, 4 runs (42 atoms): 29 to 58 s each on 16 vCPUs (AMD EPYC).", "rev-vdW-DF2 relaxation of a slab in VASP, with the learned potential PET-MAD choosing the steps, 5 runs (42 atoms): 1,366 to 2,435 s each on 16 vCPUs (AMD EPYC).", "rev-vdW-DF2 single point on a slab in VASP, with Bader's charges by critic2, 4 runs (42 atoms): 1,273 to 3,262 s each on 16 vCPUs (AMD EPYC, Intel Xeon).", "RPBE, BEEF-vdW and r²SCAN+rVV10 single points on a slab in VASP, 4 runs (42 atoms): 4,641 to 7,223 s each on 16 vCPUs (AMD EPYC).", "rev-vdW-DF2 test for spin in VASP, 4 runs (42 atoms): 6,657 to 10,992 s each on 16 vCPUs (AMD EPYC, Intel Xeon)."]}